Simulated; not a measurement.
{"formula": "Th3B2C3", "space_group": "P2/m", "property": "Bader charges", "method": {"name": "r²SCAN, with Bader's analysis of the density", "program": "our DFT code", "known_error": "In our tests on over 100 crystals, our DFT code's and VASP's mean charges of an element differed by 0.01 e in the median, and by about 0.3 e at most, in perchlorates, where our DFT code's match a calculation with all the electrons."}, "notes": ["Sites are numbered by element in the order of the structure's list, and are given only where an element's atoms differ by 0.05 e or more.", "A Bader charge is not an oxidation state: in a salt it's usually smaller, and in an alloy it also counts how the atoms share the space.", "Our own script averages the atoms' charges, and gives any maximum of the density on a bond between two like atoms of a non-metal or metalloid to those atoms.", "Electrons between the atoms, as in an electride, count as an atom's unless the density has a maximum there.", "The values leave out spin–orbit coupling."], "structure": {"cell": {"a": 3.745, "b": 3.795, "c": 9.248, "beta": 99.74}, "sites": [["Th", "1a", 0, 0, 0], ["Th", "2n", 0.3804, 0.5, 0.6983], ["B", "2m", 0.1375, 0, 0.4396], ["C", "1e", 0.5, 0.5, 0], ["C", "2m", 0.1146, 0, 0.2757]], "relaxed_in": "r²SCAN", "starting_structure": "a calculated one from the Materials Project"}, "values": {"mean_charges_e": {"Th": 2.06, "B": 0.24, "C": -2.22}, "charges_of_unlike_sites_e": {"Th1": 2.1, "Th2": 2.04, "C1": -1.96, "C2": -2.35}, "mean_basin_volumes_Å3": {"Th": 20.4, "B": 9.6, "C": 16.4}}, "ground_state": {"method": "r²SCAN", "program": "our DFT code", "energy_above_hull_meV_per_atom": 4, "magnetic_order": "none"}, "run_times": {"this_property": ["Our DFT code, r²SCAN single point with Bader charges (8 atoms, 704 k-points): 9 s on 16 vCPUs (AMD EPYC)."]}}